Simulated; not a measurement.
{"formula": "U4PSe3", "space_group": "P2/m", "property": "band gap", "method": {"name": "HSE06, without phonons or spin–orbit coupling", "program": "dft", "known_error": "In our tests HSE06 left no gap in two magnets that are measured to have one of about 1 eV or more."}, "notes": ["The calculation keeps the crystal's symmetry, so it could miss a gap that needs orbitals or charges to order, or atoms to pair.", "The remaining notes are on the crystal's structure and ground state.", "A partly filled 5f shell has several states in r²SCAN, and a calculation can end in one that is up to 0.1 eV per atom above the lowest, with another gap and another ranking of the magnetic orders. In our tests, r²SCAN's volumes for metals with moments on uranium ran from 4% too small to 7% too large. An order of the 5f electrons can distort a crystal far more here than it really does: in our tests it strained a cubic one by 3.5%.", "DFT can miss strong correlation in the 5f bands of uranium, so the real states at the Fermi level may be quite different.", "r²SCAN can give a metal moments that are too large, or that the real one lacks, and can choose the wrong order."], "caution": "The crystal's structure or ground state is in some doubt; see the notes after the results.", "structure": {"cell": {"a": 6.928, "b": 3.981, "c": 7.503, "beta": 107.69}, "sites": [["U", "2m", 0.2449, 0, 0.757], ["U", "2n", 0.2398, 0.5, 0.2389], ["P", "1a", 0, 0, 0], ["Se", "1e", 0.5, 0.5, 0], ["Se", "1f", 0, 0.5, 0.5], ["Se", "1g", 0.5, 0, 0.5]], "relaxed_in": "r²SCAN", "starting_structure": "a calculated one from the Alexandria database"}, "values": {"band_gap_eV": 0.0}, "ground_state": {"method": "r²SCAN", "program": "dft", "energy_above_hull_meV_per_atom": 0, "band_gap_eV": 0.0, "band_gap_with_spin_orbit_eV": 0.0, "magnetic_order": "antiferromagnetic"}, "notes_on_the_results": {"notes": ["The remaining notes are on the crystal's structure and ground state.", "The crystal's relaxation began in space group Cmmm with 8 atoms in the primitive cell, and didn't keep that symmetry.", "The ground state's moments on uranium are the spins alone, without the orbital moments that spin–orbit coupling brings. The real moments on uranium, and their order, may be quite different, and in many such metals they vanish.", "The pattern of the opposed spins is in doubt, since the order that was lowest in rougher runs seems to lack a change of structure by which the ground state gained.", "Against the structure on which the magnetic orders were first compared, the lowest one's relaxation strains the crystal by up to 4.5%."]}, "run_times": {"this_property": ["HSE06 single point with band energies, 2 runs (16 atoms, 40 k-points, bands at 14 k-points, spin-polarised): 22 to 28 min each on 32 vCPUs (Intel Xeon).", "PBEsol+U single point, 3 runs (16 atoms, 8 k-points, spin-polarised): 44 s to 1.9 min each on 4 vCPUs (Intel Xeon), summing to 3.4 min.", "PBEsol+U search for the lowest filling of the orbitals (16 atoms, 8 k-points, spin-polarised, light settings): 2.2 min on 4 vCPUs (Intel Xeon).", "HSE06 single point with band energies, with its SCF unconverged, 4 runs (16 atoms, 40 k-points, bands at 14 k-points, spin-polarised): 5.5 to 15 min each on 32 vCPUs (Intel Xeon), summing to 33 min.", "Together these used 45 vCPU-hours."]}}